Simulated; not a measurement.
{"formula": "La2NiGa10", "space_group": "I4/mmm", "property": "surface energy and work function", "of": {"face": "(0 0 1)", "termination": "half a plane of Ga, with Ga at 1.40 Å and La at 2.80 Å beneath it as cut"}, "method": {"name": "r²SCAN on a slab", "program": "dft", "known_error": "In our r²SCAN tests, work functions were 0.2 eV too low on average and up to 0.7 (37 faces of 16 crystals), and five elements' mean surface energies within 21% of measurement; compounds' are untested."}, "notes": ["The surface stress is rough: in our test on one face of a metal, it went from 0.8 to 1.9 N/m with the mesh and the thickness.", "The cut leaves half of one plane on each side, and a face that ends in a whole plane can have very different values.", "The cut breaks 31.8 Ga–Ga (2.58 to 3.07 Å) and 21.2 La–Ga (3.54 Å) bonds per nm², for the two new faces together.", "The slab is bare and stoichiometric. A learned potential (PET-OMat) chose its cut and starting positions, from which r²SCAN relaxed it, with its middle held. A reconstruction may have been missed, and no other thickness was tried."], "caution": "Some of these results are doubtful; see the notes after them.", "structure": {"cell": {"a": 4.342, "c": 26.095}, "sites": [["La", "4e", 0, 0, 0.1428], ["Ni", "2a", 0, 0, 0], ["Ga", "4d", 0, 0.5, 0.25], ["Ga", "4e", 0, 0, 0.3036], ["Ga", "4e", 0, 0, 0.397], ["Ga", "8g", 0, 0.5, 0.0484]], "relaxed_in": "r²SCAN", "starting_structure": "a calculated one from the Materials Project", "slab": {"atoms": 26, "thickness_A": 13.0, "surface_cell": {"a": 4.34, "b": 8.68, "gamma": 90.0}}}, "values": {"surface_energy_J_per_m2": 1.26, "work_function_eV": 4.13, "tensile_surface_stress_averaged_over_directions_N_per_m": 1.6, "outer_atoms_move_out_from_slab_middle_A": {"Ga": {"least": -0.77, "greatest": -0.62}}}, "ground_state": {"method": "r²SCAN", "program": "dft", "energy_above_hull_meV_per_atom": 0, "magnetic_order": "none"}, "notes_on_the_results": {"notes": ["Relaxing moves Ga atoms by up to 1.6 Å, so the values are of a face that has rearranged, and may no longer end as it was cut.", "Another cut of this face gives 1.1 J/m², as the mean of its two sides.", "Another cut of this face gives 1.12 J/m², as the mean of its two sides."]}, "run_times": {"this_property": ["The learned potential PET-OMat, first guess at the structure, which DFT may not use (13 atoms): 7 s on 4 vCPUs (AMD EPYC).", "The learned potential PET-OMat, screening and relaxations of candidate slabs, 4 runs: from 35 s (at most 112 atoms, 1 face) to 4.9 min (at most 112 atoms, 13 faces) on 16 vCPUs, summing to 8.6 min.", "r²SCAN relaxation in a fixed cell, 7 runs (cell with vacuum): from 19 s (13 atoms, 81 k-points, 7 steps) to 2.2 min (65 atoms, 18 k-points, 7 steps) on 16 vCPUs (AMD EPYC), summing to 8.5 min.", "r²SCAN single point, 10 runs: from 29 s (13 atoms, 845 k-points) to 2.2 min (39 atoms, 65 k-points, cell with vacuum) on 16 vCPUs (AMD EPYC), summing to 13 min.", "r²SCAN single point (13 atoms, 169 k-points, cell with vacuum): 41 s on 4 vCPUs (AMD EPYC).", "Together these used 8.2 vCPU-hours.", "These runs were for 7 cuts of its faces together."]}}